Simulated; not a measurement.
{"formula": "Ce(HCO2)3", "space_group": "R3m", "property": "electronic permittivity and Born charges", "method": {"name": "HSE06 perturbation theory, with the ions held, on the structure from r²SCAN+U (U = 1 eV on Ce), in its magnetic order and averaged over that order's domains", "program": "dft", "known_error": "In our tests of HSE06 on 15 magnetic insulators, beside four in which it gave no value or didn't finish, the electronic permittivity was typically 6% from the measured one, and no crystal's mean error was much over 10%, except in two compounds of Eu, whose values were 20 and 51% too high, but no tested crystal was molecular or hydrogen-bonded."}, "notes": ["The indices and the reflectance, at normal incidence, hold well below the gap and above the vibrations, and the polarisability is by Clausius and Mossotti's relation. A single permittivity is a mean over directions, and the single index and the reflectance follow from the mean electronic permittivity. The principal indices are listed lowest first, and the birefringence is their spread.", "Tensors have x along a and y in the plane of a and b, and a Born tensor is that of the atom at its site's listed position, with a row for each direction of the field. An element's sites are numbered in the structure's order.", "The structure's stability wasn't tested in HSE06.", "The remaining notes are on the crystal's structure and ground state.", "In our tests on UO₂, CeO₂ and CeF₃, the gap in r²SCAN+U was about 1 to 3 eV too narrow (against the measured gaps in Chen and Kaltsoyannis, J. Phys. Chem. C 126, 11426, 2022; Lukens et al., Chemical Science, 2023; and Itoh et al., Journal of Luminescence, 2009).", "r²SCAN+U can choose the wrong magnetic order, or give one to a crystal that really has none."], "caution": "The crystal's structure or ground state is in some doubt; see the notes after the results.", "structure": {"cell": {"a": 10.676, "c": 4.128}, "sites": [["Ce", "3a", 0, 0, 0], ["H", "9b", 0.1617, 0.8383, 0.461], ["C", "9b", 0.1804, 0.8196, 0.2085], ["O", "9b", 0.1345, 0.8655, 0.9859], ["O", "9b", 0.2482, 0.7518, 0.1637]], "relaxed_in": "r²SCAN+U (U = 1 eV on Ce)", "starting_structure": "a measured one from the Crystallography Open Database"}, "values": {"electronic_permittivity": 2.86, "refractive_index": 1.69, "principal_refractive_indices": [1.68, 1.696, 1.696], "birefringence": 0.015, "reflectance_below_the_gap": 0.066, "electronic_polarisability_Å3_per_formula_unit": 12.4, "electronic_permittivity_tensor": [[2.88, 0, 0], [0, 2.88, 0], [0, 0, 2.82]], "born_charges_e": [{"site": "Ce", "mean": 4.35, "tensor": [[4.41, 0, 0], [0, 4.41, 0], [0, 0, 4.22]]}, {"site": "H", "mean": 0.11, "tensor": [[0.07, 0.06, -0.02], [0.06, 0.13, 0.01], [-0.01, 0.01, 0.13]]}, {"site": "C", "mean": 1.64, "tensor": [[2.59, -1.29, 0.77], [-1.29, 1.11, -0.45], [0.52, -0.3, 1.23]]}, {"site": "O1", "mean": -1.54, "tensor": [[-2.07, 0.84, -0.99], [0.84, -1.09, 0.57], [-0.42, 0.25, -1.45]]}, {"site": "O2", "mean": -1.66, "tensor": [[-2.38, 0.95, 0.23], [0.95, -1.29, -0.13], [-0.23, 0.13, -1.32]]}]}, "ground_state": {"method": "r²SCAN+U", "program": "dft", "energy_above_hull_meV_per_atom": 121, "magnetic_order": "ferromagnetic", "kind_of_order_is_decided_in_this_method": false}, "notes_on_the_results": {"notes": ["The remaining notes are on the crystal's structure and ground state.", "The magnetic order is undecided, since the lowest states are too close to rank with confidence.", "The gap depends on the order: in r²SCAN+U and on the same k-points, another state, with opposed spins and no net moment, has a gap that is 0.07 eV wider."]}, "run_times": {"this_property": ["HSE06 single point (13 atoms, 54 k-points, spin-polarised): 2.4 min on 16 vCPUs (Intel Xeon).", "HSE06 DFPT permittivity and Born charges with their ground state (13 atoms, 54 k-points, spin-polarised): 6.1 min on 16 vCPUs (AMD EPYC).", "Together these used 2.2 vCPU-hours."]}}